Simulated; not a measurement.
{"formula": "YAg3Zn", "space_group": "P2_1/m", "property": "plasma frequency and Fermi velocity", "method": {"name": "r²SCAN", "program": "The DFT code and BoltzTraP2 26.3.1", "known_error": "In our tests on 28 metals, its plasma frequencies missed the measured ones by 13% in the median and were mostly too high, most of all in the magnets Fe and FeSn, at 1.7 and 2.6 times the measured."}, "notes": ["BoltzTraP2 interpolated the bands from 5964 irreducible k-points. The sums over the Fermi surface are at 300 K, without spin–orbit coupling. The plasma frequency is Drude's, unscreened. All electrons are taken to have one mean free path λ, which isn't calculated. Correlations that make electrons heavier are left out."], "structure": {"cell": {"a": 5.749, "b": 5.674, "c": 5.954, "beta": 92.96}, "sites": [["Y", "2e", 0.1584, 0.25, 0.166], ["Ag", "2e", 0.6366, 0.25, 0.94], ["Ag", "4f", 0.3233, 0.5017, 0.6539], ["Zn", "2e", 0.9397, 0.25, 0.6413]], "relaxed_in": "r²SCAN", "starting_structure": "a calculated one from the Alexandria database"}, "values": {"plasma_frequency_eV": 3.36, "rms_fermi_velocity_1e5_m_per_s": 4.7, "resistivity_times_mean_free_path_1e-16_ohm_m2": 22.5, "lowest_plasma_frequency_eV": 2.93, "highest_plasma_frequency_eV": 4.0, "resistivity_times_mean_free_path_along_best_axis_1e-16_ohm_m2": 16.9, "resistivity_times_mean_free_path_along_worst_axis_1e-16_ohm_m2": 27.9}, "ground_state": {"method": "r²SCAN", "program": "dft", "energy_above_hull_meV_per_atom": 47, "magnetic_order": "none"}, "notes_on_the_results": {"notes": ["The plasma frequency is 4.00 eV at 14° from the normal to the bc plane, 3.05 at 14° from c and 2.93 along b, with a root mean square of 3.36. On their own k-mesh, these sums have 0.38 states per eV and atom at the Fermi level.", "The resistivity times λ is 16.9 × 10⁻¹⁶ Ω m² at 18° from the normal to the bc plane, 26.3 at 18° from c and 27.9 along b, with a harmonic mean of 22.5."]}, "run_times": {"this_property": ["r²SCAN single point with band energies, 15 runs (10 atoms, 250 k-points): from 11 s (bands at 116 k-points) to 41 s (bands at 994 k-points) on 16 vCPUs (AMD EPYC), summing to 6.3 min.", "BoltzTraP2, band interpolation and Boltzmann transport, 4 runs (10 atoms, 4 bands): from 5 s (116 irreducible k-points) to 21 s (2,159 irreducible k-points) on 4 vCPUs (AMD EPYC), summing to 39 s.", "BoltzTraP2, band interpolation and Boltzmann transport (10 atoms, 4 bands, 5,964 irreducible k-points): 80 s on 32 vCPUs (Intel Xeon).", "Together these used 2.4 vCPU-hours."]}}